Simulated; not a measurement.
{"formula": "CaCuSiO4·H2O", "space_group": "P2_1/c", "property": "orbital make-up of the electronic states", "method": {"name": "r²SCAN+U (U = 3 eV on Cu), with Löwdin's projections of the states", "program": "our DFT code", "known_error": "In our tests on eleven compounds of Cr to Ni, VASP's U, which acts on other orbitals than our DFT code's, gave the d states 1 to 9 points more of the valence edge, in one made the lowest empty state another band's, and moved the d states' centre up by up to 0.4 eV and the anion's p down by up to 0.6 in the five where those were compared, while another choice of orbitals often changes a share by 10 to 60% of itself."}, "notes": ["Our DFT code projects the states on free atoms' orbitals, made orthogonal by Löwdin's method, and our own script averages over energy, so counts and shares are approximate.", "A shell's centre is the mean energy of the middle 80% of its filled states, over all its element's atoms, and its marks are the means around their 10% and 90% points. Its count includes its share of the bonds, so a formally empty shell has one too.", "What a shell has below the lowest energy that is counted, as in the 2s bands of N, O and F, is left out, so its count can be short.", "Energies are from the valence-band top, and states are counted down to −12 eV. A shell may have gaps between its marks, so its centre is a mean and needn't be a level. Weight in a distant band can pull a mark far out, and the centre too.", "The U lowers the filled states of the shell that it acts on and raises the empty ones, so these figures depend on its size.", "The shares of the highest filled and the lowest empty state are means over any states that are degenerate with them. Those within 0.3 eV can differ, since a flatter band nearby can outweigh that state.", "The rest of the states lies in shells that aren't named, such as most elements' outer s, or in no orbital, as between the atoms. Most metals' empty p shells aren't projected on, so their neighbours' counts and shares take in part of that weight.", "The empty d shell of Ca is projected on for the shares, and not for the counts.", "The d shell of Ca is wide enough to take in part of the neighbours' states, so its weight in the filled states can be too high.", "The remaining notes are on the crystal's structure and ground state.", "In our tests on ten oxides and oxychlorides of divalent Cu, the gap in r²SCAN with a U missed measured ones by 0.4 eV on average, and was from 1.0 too narrow to 0.4 too wide.", "r²SCAN+U can choose the wrong magnetic order, or give one to a crystal that really has none."], "caution": "The crystal's structure or ground state is in some doubt; see the notes after the results.", "values": {"filled_shells": {"Cu 3d": {"electrons_per_atom": 9.2, "centre_eV": -3.36, "lower_mark_eV": -5.5, "upper_mark_eV": -1.6}, "H 1s": {"electrons_per_atom": 0.4, "centre_eV": -7.3, "lower_mark_eV": -8.0, "upper_mark_eV": -4.4}, "Si 3p": {"electrons_per_atom": 0.9, "centre_eV": -4.1, "lower_mark_eV": -5.8, "upper_mark_eV": -1.9}, "O 2p": {"electrons_per_atom": 5.2, "centre_eV": -2.93, "lower_mark_eV": -6.3, "upper_mark_eV": -0.8}}, "shares_within_0.3_eV_of_the_valence_band_top_percent": {"O 2p": 75, "Cu 3d": 20, "Ca 3d": 1, "the rest": 4}, "shares_within_0.3_eV_of_the_conduction_band_bottom_percent": {"Cu 3d": 65, "O 2p": 28, "Si 3p": 1, "the rest": 6}, "shares_of_the_highest_filled_state_percent": {"O 2p": 77, "Cu 3d": 18, "Ca 3d": 1, "the rest": 3}, "shares_of_the_lowest_empty_state_percent": {"Cu 3d": 66, "O 2p": 26, "Si 3p": 1, "the rest": 7}}, "structure": {"cell": {"a": 5.02, "b": 16.082, "c": 5.342, "beta": 102.98}, "sites": [["Ca", "4e", 0.1503, 0.1767, 0.3448], ["Cu", "2a", 0, 0, 0], ["Cu", "2d", 0.5, 0, 0.5], ["H", "4e", 0.1505, 0.6684, 0.7346], ["H", "4e", 0.3278, 0.739, 0.9097], ["Si", "4e", 0.4796, 0.1117, 0.9695], ["O", "4e", 0.1462, 0.7088, 0.8718], ["O", "4e", 0.1868, 0.6034, 0.4658], ["O", "4e", 0.344, 0.0543, 0.1685], ["O", "4e", 0.3448, 0.0859, 0.6729], ["O", "4e", 0.3982, 0.2062, 0.0271]], "relaxed_in": "r²SCAN+U (U = 3 eV on Cu)", "starting_structure": "a measured one from the Crystallography Open Database"}, "ground_state": {"method": "r²SCAN+U", "program": "our DFT code", "energy_above_hull_meV_per_atom": 0, "magnetic_order": "antiferromagnetic"}, "notes_on_the_results": {"notes": ["The remaining notes are on the crystal's structure and ground state.", "The electrons with a U may settle in several states, and this is the lowest that a search found in this cell."]}, "run_times": {"this_property": ["Our DFT code, r²SCAN+U single point with density of states, 2 runs (80 atoms, 36 k-points, 252-point k-mesh for the density of states, spin-polarised): 14 to 16 min each on 16 vCPUs (AMD EPYC).", "Of these, the runs added for the analysis of the shells (methods run: r²SCAN+U) used 4.4 vCPU-hours.", "Of these, the runs added for the analysis of the band edges (methods run: r²SCAN+U) used 3.6 vCPU-hours.", "A calculation may also rest on runs that weren't added for it."]}}